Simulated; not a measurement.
{"formula": "ScZr3C4", "space_group": "P2/c", "property": "plasma frequency and Fermi velocity", "method": {"name": "r²SCAN", "program": "The DFT code and BoltzTraP2 26.3.1", "known_error": "In our tests on 28 metals, its plasma frequencies missed the measured ones by 13% in the median and were mostly too high, most of all in the magnets Fe and FeSn, at 1.7 and 2.6 times the measured."}, "notes": ["BoltzTraP2 interpolated the bands from 294 irreducible k-points. The sums over the Fermi surface are at 300 K, without spin–orbit coupling. The plasma frequency is Drude's, unscreened. All electrons are taken to have one mean free path λ, which isn't calculated. Correlations that make electrons heavier are left out."], "structure": {"cell": {"a": 5.759, "b": 6.65, "c": 5.762, "beta": 109.52}, "sites": [["Sc", "2e", 0, 0.1241, 0.25], ["Zr", "2e", 0, 0.6265, 0.25], ["Zr", "2f", 0.5, 0.3736, 0.25], ["Zr", "2f", 0.5, 0.8764, 0.25], ["C", "4g", 0.2502, 0.3766, 0.5019], ["C", "4g", 0.2538, 0.1271, 0.9989]], "relaxed_in": "r²SCAN", "starting_structure": "a calculated one from the Alexandria database"}, "values": {"plasma_frequency_eV": 4.79, "rms_fermi_velocity_1e5_m_per_s": 6.29, "resistivity_times_mean_free_path_1e-16_ohm_m2": 14.0, "lowest_plasma_frequency_eV": 4.68, "highest_plasma_frequency_eV": 4.88, "resistivity_times_mean_free_path_along_best_axis_1e-16_ohm_m2": 13.8, "resistivity_times_mean_free_path_along_worst_axis_1e-16_ohm_m2": 14.3}, "ground_state": {"method": "r²SCAN", "program": "dft", "energy_above_hull_meV_per_atom": 53, "magnetic_order": "none"}, "notes_on_the_results": {"notes": ["The plasma frequency is 4.88 eV along [101], 4.80 along b and 4.68 along [10−1], with a root mean square of 4.79. On their own k-mesh, these sums have 0.29 states per eV and atom at the Fermi level.", "The resistivity times λ is 13.8 × 10⁻¹⁶ Ω m² at 14° from the normal to the bc plane, 13.9 at 14° from c and 14.3 along b, with a harmonic mean of 14.0."]}, "run_times": {"this_property": ["r²SCAN single point with band energies, 3 runs (16 atoms, 210 k-points): from 13 s (bands at 120 k-points) to 35 s (bands at 294 k-points) on 16 vCPUs, summing to 71 s.", "BoltzTraP2, band interpolation and Boltzmann transport, 2 runs (16 atoms, 7 bands): 6 s (120 irreducible k-points) and 6 s (294 irreducible k-points) on 4 vCPUs (AMD EPYC).", "Together these used 20 vCPU-minutes."]}}